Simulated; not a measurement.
{"formula": "LaWON2", "space_group": "P2_1/c", "property": "Bader charges", "method": {"name": "r²SCAN, with Bader's analysis of the density", "program": "our DFT code", "known_error": "In our tests on over 100 crystals, our DFT code's and VASP's mean charges of an element differed by 0.01 e in the median, and by about 0.3 e at most, in perchlorates, where our DFT code's match a calculation with all the electrons."}, "notes": ["Sites are numbered by element in the order of the structure's list, and are given only where an element's atoms differ by 0.05 e or more.", "A Bader charge is not an oxidation state: in a salt it's usually smaller, and in an alloy it also counts how the atoms share the space.", "Our own script averages the atoms' charges, and gives any maximum of the density on a bond between two like atoms of a non-metal or metalloid to those atoms.", "Electrons between the atoms, as in an electride, count as an atom's unless the density has a maximum there.", "The values leave out spin–orbit coupling."], "structure": {"cell": {"a": 7.936, "b": 7.967, "c": 11.306, "beta": 134.6}, "sites": [["La", "4e", 0.015, 0.2398, 0.0057], ["La", "4e", 0.4847, 0.7428, 0.4929], ["W", "4e", 0.0227, 0.0007, 0.2642], ["W", "4e", 0.494, 0.5022, 0.2357], ["O", "4e", 0.2172, 0.5247, 0.5], ["O", "4e", 0.2955, 0.0171, 0.7955], ["N", "4e", -0.002, 0.7499, 0.231], ["N", "4e", 0.2228, 0.5193, 0.9999], ["N", "4e", 0.2794, 0.0133, 0.2793], ["N", "4e", 0.4903, 0.2488, 0.2275]], "relaxed_in": "r²SCAN", "starting_structure": "a calculated one from the Open Quantum Materials Database"}, "values": {"mean_charges_e": {"La": 2.03, "W": 2.45, "O": -1.36, "N": -1.56}, "charges_of_unlike_sites_e": {"N1": -1.6, "N2": -1.53, "N3": -1.53, "N4": -1.6}, "mean_basin_volumes_Å3": {"La": 17.8, "W": 9.9, "O": 11.5, "N": 12.2}}, "ground_state": {"method": "r²SCAN", "program": "our DFT code", "energy_above_hull_meV_per_atom": 0, "magnetic_order": "none"}, "run_times": {"this_property": ["Our DFT code, r²SCAN single point with Bader charges (40 atoms, 200 k-points): 58 s on 16 vCPUs (AMD EPYC)."]}}